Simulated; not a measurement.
{"formula": "TlMnVS3", "space_group": "Cmcm", "property": "relaxed structure and formation energy", "method": {"name": "r²SCAN", "program": "our DFT code", "known_error": "On compounds other than oxides and halides in our tests, it missed measured formation enthalpies by 0.06 eV per atom and volumes by 1.6% on average. Its competing phases and elements may have used any of our builds. Put on one zero, their energies agreed within 0.13 meV per atom in nine of ten, but about one magnetic run in fifty ended in another state."}, "notes": ["A learned potential took the relaxation's first steps, and DFT finished it. No distortion of lower symmetry was looked for, except any that an order of spins or orbitals brings, so the crystal may be unstable against one.", "The values with spin–orbit coupling rest on a further run, with no atom moved and the spins started along c. All the others leave it out. In our tests on six compounds, our DFT code and VASP differed by 0.01 eV per atom on average in the coupling's effect on the formation energy.", "The hull is built from a list of measured and predicted phases of these elements, in the same method. Most of those were relaxed by a learned potential and then loosely by DFT, which in a few left the potential's cell as it was.", "In our tests the cohesive energies of 22 transition metals missed by 0.4 eV per atom on average, and a compound carries its elements' errors in proportion.", "Without spin–orbit coupling, which lowers free atoms of Tl, Pb, Bi and Po, the cohesive energy is too high.", "A label such as S1 counts that element's sites, in the structure's order.", "Our list of phases has no other structure of this formula, so none was compared.", "Its gap is called direct or indirect in the zone of the magnetic cell, which is twice as large as the crystal's primitive cell and folds its bands.", "r²SCAN can choose the wrong magnetic order, or give one to a crystal that really has none."], "caution": "Some of these results are doubtful; see the notes after them.", "values": {"formation_energy_eV_per_atom": -0.942, "energy_above_hull_meV_per_atom": 69, "cohesive_energy_eV_per_atom": 4.08, "band_gap_eV": 0.33, "gap_is_direct": false, "least_direct_gap_eV": 0.35, "density_g_per_cm3": 5.33, "volume_Å3_per_atom": 21.09, "magnetic_order": "antiferromagnetic", "kind_of_order_is_decided_in_this_method": true, "net_moment_μB_per_formula_unit": 0.0, "formation_energy_with_spin_orbit_eV_per_atom": -0.915, "band_gap_with_spin_orbit_eV": 0.32, "dimensions_of_bonding": 3, "is_polar": false, "nearest_neighbours_Å": {"Mn–S": 2.28, "V–S": 2.51, "Tl–S": 3.24}, "neighbours": {"Tl": "8 S (2 at 3.24, 2 at 3.36 and 4 at 3.37 Å), 2 Mn at 3.62 Å and 2 Tl at 3.68 Å", "Mn": "4 S (2 at 2.28 and 2 at 2.32 Å), 4 V at 3.07 Å and 2 Tl at 3.62 Å [MnS₄ tetrahedron, angles 105 to 122°]", "V": "6 S (4 at 2.51 and 2 at 2.54 Å) and 4 Mn at 3.07 Å [VS₆ octahedron, angles 86 to 94°]", "S1": "2 Mn at 2.32 Å, 2 V at 2.54 Å and 2 Tl at 3.24 Å", "S2": "1 Mn at 2.28 Å, 2 V at 2.51 Å and 3 Tl (1 at 3.36 and 2 at 3.37 Å)"}, "shortest_distances_of_other_pairs_Å": {"Mn–Mn": 3.68, "V–V": 3.68}, "lowest_mixture_of_other_formulas": [{"formula": "MnS", "space_group": "F-43m", "share_of_atoms": 0.333, "formation_energy_eV_per_atom": -1.12, "structure_is_from": "the Materials Project"}, {"formula": "V3S4", "space_group": "C2/m", "share_of_atoms": 0.333, "formation_energy_eV_per_atom": -1.304, "structure_is_from": "the Materials Project"}, {"formula": "Tl3VS4", "space_group": "I-43m", "share_of_atoms": 0.191, "formation_energy_eV_per_atom": -0.739, "structure_is_from": "the Materials Project"}, {"formula": "Tl2S", "space_group": "P3", "share_of_atoms": 0.143, "formation_energy_eV_per_atom": -0.436, "structure_is_from": "the Materials Project"}], "energy_above_that_mixture_meV_per_atom": 69}, "structure": {"cell": {"a": 3.677, "b": 14.389, "c": 9.567}, "sites": [["Tl", "4c", 0, 0.2547, 0.25], ["Mn", "4c", 0, 0.538, 0.25], ["V", "4a", 0, 0, 0], ["S", "4c", 0, 0.9402, 0.25], ["S", "8f", 0, 0.3849, 0.542]], "relaxed_in": "r²SCAN", "before_relaxation": {"source": "a calculated one from the Alexandria database", "space_group": "Cmcm", "cell": {"a": 3.473, "b": 14.891, "c": 9.353}, "sites": [["Tl", "4c", 0, 0.2474, 0.25], ["Mn", "4c", 0, 0.5362, 0.25], ["V", "4a", 0, 0, 0], ["S", "4c", 0, 0.9361, 0.25], ["S", "8f", 0, 0.386, 0.5423]]}}, "notes_on_the_results": {"notes": ["Through its 8 S, Tl shares faces with 2 Tl, edges with 4 Tl, 3 Mn and 6 V, and corners with 4 Mn and 4 V. Through its 4 S, Mn shares edges with 3 Tl and 4 V, and corners with 4 Tl and 2 Mn (Mn–S–Mn 105°). Through its 6 S, V shares edges with 6 Tl, 4 Mn and 2 V, and corners with 4 Tl and 2 V (V–S–V 140°).", "The formation energy is relative to hcp Tl, antiferromagnetic δ-Mn (lower in r²SCAN than its usual form), bcc V and orthorhombic S₈.", "The MnS in the mixture lies 45 meV per atom below its usual form, which is in space group Fm-3m (COD 9008675).", "In its magnetic order, a distortion strains the crystal by up to 0.8% and shifts atoms by up to 0.04 Å, which is averaged out in the structure that is given. Before that averaging, V has 6 S (2 at 2.48, 2 at 2.53 and 2 at 2.54 Å).", "Spin–orbit coupling changes the gap by at most a third, and on average narrows the direct gaps by under a third of the least one, so the bands are taken not to be inverted by it.", "Without a U, the gap in r²SCAN of a compound with moments on an open d shell can be several times too narrow."]}, "run_times": {"relaxation_and_ground_state": ["The learned potential PET-OMat, first guess at the structure, which DFT may not use (12 atoms): 6 s on 4 vCPUs (AMD EPYC).", "Our DFT code, r²SCAN single point (12 atoms, 40 k-points, spin-polarised): 7.0 min on 4 vCPUs (Intel Xeon).", "Our DFT code, r²SCAN relaxation, 10 runs (spin-polarised): from 13 s (12 atoms, 180 k-points, 6 steps) to 2.2 min (24 atoms, 270 k-points, 2 steps) on 16 vCPUs, summing to 9.2 min.", "Our DFT code, r²SCAN single point, 14 runs (spin-polarised, light settings): from 5 s (12 atoms, 180 k-points) to 38 s (24 atoms, 96 k-points) on 16 vCPUs, summing to 4.0 min.", "Our DFT code, r²SCAN single point with band energies, 3 runs (24 atoms, spin-polarised): from 22 s (24 k-points, bands at 12 k-points) to 3.2 min (270 k-points, bands at 142 k-points) on 16 vCPUs, summing to 4.2 min.", "Our DFT code, r²SCAN+SOC single point with band energies, 2 runs (24 atoms, 24 k-points): 1.9 min (bands at 12 k-points) and 3.1 min (with a search for the band edges over many further k-points) on 16 vCPUs (Intel Xeon).", "Together these used 6.5 vCPU-hours."]}}